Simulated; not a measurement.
{"formula": "Li2AgSb", "space_group": "F-43m", "property": "Pockels effect", "method": {"name": "r²SCAN perturbation theory for χ⁽²⁾, the Raman tensors, the Born charges and the vibrations at Γ, in a clamped cell at 0 K and at low optical frequency", "program": "The DFT code, with our own scripts for combining those by Veithen, Gonze and Ghosez's formula", "known_error": "The error of these figures isn't known, since our tests against measurement counted no such run."}, "notes": ["A direction in square brackets is a lattice vector's.", "The values leave out spin–orbit coupling.", "The remaining notes are on the crystal's structure and ground state.", "With spin–orbit coupling a gap in r²SCAN is usually too narrow, so it needn't be nearer the real one than the gap without."], "caution": "Some of these results are doubtful; see the notes after them.", "structure": {"cell": {"a": 6.615}, "sites": [["Li", "4a", 0, 0, 0], ["Li", "4c", 0.25, 0.25, 0.25], ["Ag", "4b", 0.5, 0.5, 0.5], ["Sb", "4d", 0.75, 0.75, 0.75]], "relaxed_in": "r²SCAN", "starting_structure": "a measured one from the Crystallography Open Database"}, "values": {"largest_r_pm_per_V": null, "largest_n3r_pm_per_V": null, "largest_n3r_over_the_permittivity_along_the_field_pm_per_V": null}, "ground_state": {"method": "r²SCAN", "program": "dft", "energy_above_hull_meV_per_atom": 0, "magnetic_order": "none"}, "notes_on_the_results": {"notes": ["This run failed a check, so its figures are only in these notes, as calculated, and aren't given as values. In r²SCAN the least direct gap is only 0.66 eV, under our limit of 0.7 eV, below which a response of third order depends strongly on the gap, and may not be converged.", "The electrons' response keeps r²SCAN's own gap, which is about 0.7 eV on its k-mesh, though a mesh can miss the band edges. The cell is clamped, as above its acoustic resonances, so the part that a piezoelectric strain adds is left out.", "r in pm/V, with its electrons' and its ions' parts in brackets, and x, y and z along a, b and c: r₄₁ = −8.16 (−4.89, −3.27), and symmetry gives the rest.", "The largest coefficient for any polarisation of the light and direction of the field is 9.42 pm/V, for light polarised along [111] and a field along [111]. The clamped permittivity along that field is 28.2.", "Of that coefficient, taken as positive, the electrons give +5.65 pm/V and the ions +3.77. The ions' largest parts come from the vibrations at 107 cm⁻¹ (+1.78 pm/V, with its kinetic energy 54% on Ag and 45% on Sb) and 193 cm⁻¹ (+1.77 pm/V, with 95% on Li).", "The electrons' refractive index n at low frequency is 3.928. A field E changes the refractive index n by −n³rE/2.", "The product n³r reaches 571 pm/V, for about the same light and field as r.", "The ratio of n³r to the clamped permittivity along the field reaches 20.2 pm/V, for about the same light and field as r.", "The remaining notes are on the crystal's structure and ground state.", "Learned potentials relaxed some other structures of this formula and put them higher, and DFT didn't calculate them, so one may still be lower.", "Without spin–orbit coupling, a narrow gap in r²SCAN of a compound of Sb, Te, Hg or Tl can be too wide as well as too narrow."]}, "run_times": {"this_property": ["r²SCAN DFPT Raman tensors and χ⁽²⁾ with their ground state (4 atoms, 5×5×5 k-mesh, 9×9×9 k-mesh for the density and further k-points of its own for the field's response): 50 s on 16 vCPUs (AMD EPYC).", "r²SCAN DFPT Γ-point phonons, permittivity and Born charges with their ground state (4 atoms, 8×8×8 k-mesh, further k-points of its own for the field's response): 30 s on 4 vCPUs (AMD EPYC).", "Together these used 15 vCPU-minutes."]}}